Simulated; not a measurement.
{"formula": "CrTi4S8", "space_group": "R-3m", "property": "relaxed structure and formation energy", "method": {"name": "r²SCAN", "program": "dft", "known_error": "On magnetic metals in our tests, it missed measured formation enthalpies by 0.08 eV per atom and volumes by 2% on average. Its competing phases and elements may have used any of our builds. Put on one zero, their energies agreed within 0.13 meV per atom in nine of ten, but about one magnetic run in fifty ended in another state."}, "notes": ["A learned potential took the relaxation's first steps, and DFT finished it. No distortion of lower symmetry was looked for, except any that an order of spins or orbitals brings, so the crystal may be unstable against one.", "The hull is built from a list of measured and predicted phases of these elements, in the same method. Most of those were relaxed by a learned potential and then loosely by DFT, which in a few left the potential's cell as it was.", "In our tests the cohesive energies of 22 transition metals missed by 0.4 eV per atom on average, and a compound carries its elements' errors in proportion.", "The states at the Fermi level are averaged over about 0.1 eV.", "A label such as Ti1 counts that element's sites, in the structure's order.", "Without a U, r²SCAN can turn an insulating sulfide or selenide with moments into a metal, as r²SCAN did GaV₄S₈ in our tests, though most such metals had no gap in HSE06 either.", "r²SCAN can give a metal moments that are too large, or that the real one lacks, and can choose the wrong order."], "values": {"formation_energy_eV_per_atom": -1.443, "energy_above_hull_meV_per_atom": 57, "cohesive_energy_eV_per_atom": 4.97, "band_gap_eV": 0.0, "states_at_fermi_level_per_eV_per_atom": 0.54, "unenhanced_sommerfeld_coefficient_mJ_per_K2_per_mol_of_atoms": 1.28, "density_g_per_cm3": 3.44, "volume_Å3_per_atom": 18.57, "magnetic_order": "ferrimagnetic", "kind_of_order_is_decided_in_this_method": true, "net_moment_μB_per_formula_unit": 2.94, "dimensions_of_bonding": 3, "is_polar": false, "nearest_neighbours_Å": {"Ti–S": 2.42, "Cr–S": 2.49}, "neighbours": {"Cr": "6 S at 2.49 Å [CrS₆ octahedron, angles 86 to 94°]", "Ti1": "6 S at 2.46 Å [TiS₆ octahedron]", "Ti2": "6 S (2 at 2.42 and 4 at 2.44 Å) [TiS₆ octahedron]", "S1": "3 Ti at 2.42 Å", "S2": "3 Ti (2 at 2.44 and 1 at 2.46 Å) and 1 Cr at 2.49 Å"}, "shortest_distances_of_other_pairs_Å": {"Ti–Ti": 3.42, "Cr–Ti": 3.57}, "lowest_mixture_of_other_formulas": [{"formula": "CrTi6S12", "space_group": "C2/m", "share_of_atoms": 0.487, "formation_energy_eV_per_atom": -1.498, "structure_is_by_analogy": true}, {"formula": "Ti2S3", "space_group": "Cc", "share_of_atoms": 0.385, "formation_energy_eV_per_atom": -1.641, "structure_is_by_analogy": true}, {"formula": "Cr2S3", "space_group": "R-3", "share_of_atoms": 0.128, "formation_energy_eV_per_atom": -1.044, "structure_is_from": "the Materials Project"}], "energy_above_that_mixture_meV_per_atom": 52}, "structure": {"cell": {"a": 6.845, "c": 17.848}, "sites": [["Cr", "3a", 0, 0, 0], ["Ti", "3b", 0, 0, 0.5], ["Ti", "9d", 0.5, 0, 0.5], ["S", "6c", 0, 0, 0.245], ["S", "18h", 0.1655, 0.8345, 0.0856]], "relaxed_in": "r²SCAN", "before_relaxation": {"source": "a calculated one from the Alexandria database", "space_group": "R-3m", "cell": {"a": 6.82, "c": 17.711}, "sites": [["Cr", "3a", 0, 0, 0], ["Ti", "3b", 0, 0, 0.5], ["Ti", "9d", 0.5, 0, 0.5], ["S", "6c", 0, 0, 0.2463], ["S", "18h", 0.1661, 0.8339, 0.0838]]}}, "notes_on_the_results": {"notes": ["Through its 6 S, Cr shares edges with 6 Ti, and corners with 6 Ti. Through its 6 S, Ti1 shares edges with 6 Ti, and corners with 6 Cr. Through its 6 S, Ti2 shares edges with 2 Cr and 6 Ti.", "The formation energy is relative to antiferromagnetic bcc Cr, ω-Ti (lower in r²SCAN than its usual form) and orthorhombic S₈.", "The crystal lies 57 meV per atom above another structure of this formula, one built by analogy with a form of CoTi₄S₈, in space group C2/m. That structure has a formation energy of −1.499 eV per atom and 18.1 Å³ per atom, and is listed with 13 atoms in its primitive cell. On its own mesh of k-points, that structure's gap is zero in r²SCAN (a full calculation may find another magnetic order, and a gap that differs by about 1 eV)."]}, "run_times": {"relaxation_and_ground_state": ["The learned potential PET-OMat, first guess at the structure, which DFT may not use (13 atoms): 9 s on 4 vCPUs (AMD EPYC).", "r²SCAN single point (13 atoms, 50 k-points, spin-polarised): 1.7 min on 4 vCPUs (AMD EPYC).", "r²SCAN relaxation, 4 runs (spin-polarised): from 11 s (13 atoms, 6×6×6 k-mesh, 6 steps) to 3.4 min (52 atoms, 49 k-points, 9 steps) on 16 vCPUs (AMD EPYC), summing to 5.7 min.", "r²SCAN single point, 7 runs (spin-polarised): from 15 s (26 atoms, 75 k-points, light settings) to 1.8 min (52 atoms, 121 k-points) on 16 vCPUs, summing to 5.9 min.", "r²SCAN single point, 7 runs (13 atoms, spin-polarised, light settings): from 8 s to 16 s (both of those: 4×4×4 k-mesh) on 4 vCPUs (AMD EPYC), summing to 86 s.", "r²SCAN single point with band energies (13 atoms, 432 k-points, bands at 111 k-points, spin-polarised): 35 s on 16 vCPUs (Intel Xeon).", "Together these used 3.5 vCPU-hours."]}}